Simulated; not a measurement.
{"formula": "C24H35I2NO5", "space_group": "P1", "property": "electric field gradients and quadrupole couplings", "method": {"name": "r²SCAN+rVV10", "program": "dft", "known_error": "In our tests on 74 crystals, 83 quadrupole couplings of various elements lay typically 10% from the measured ones, and within 25% four times in five, though small ones can be far off."}, "notes": ["The gradients are for atoms at rest. Vzz is the tensor's principal value of largest size. A coupling is the size of eQVzz/h, for the isotope's tabulated quadrupole moment Q (Stone, IAEA, INDC(NDS)-0833, 2021). A site's number counts its element's sites in the structure's order.", "Spin–orbit coupling is left out, which can move the gradients at and beside I. In our tests it moved some heavy elements' by next to nothing, and Bi's in Bi₂Se₃ by over half.", "Our tests had no ²H, and no ¹⁴N in a molecule. Where water or a CH₃, NH₃ or NH₄ group turns, a measured coupling is an average, and can be far smaller.", "The remaining notes are on the crystal's structure and ground state.", "In a crystal of molecules, the gap in r²SCAN+rVV10 was typically 35 to 45% narrower than by G₀W₀ in our tests.", "With spin–orbit coupling a gap in r²SCAN+rVV10 is usually too narrow, so it needn't be nearer the real one than the gap without."], "caution": "Some of these results are doubtful; see the notes after them.", "structure": {"cell": {"a": 8.249, "b": 8.7, "c": 9.551, "alpha": 97.54, "beta": 101.22, "gamma": 95.69}, "sites": [["C", "1a", 0, 0, 0], ["C", "1a", 0.0017, 0.9401, 0.1429], ["C", "1a", 0.0762, 0.7521, 0.2994], ["C", "1a", 0.1519, 0.865, 0.2133], ["C", "1a", 0.1921, 0.117, 0.5263], ["C", "1a", 0.2298, 0.9615, 0.4585], ["C", "1a", 0.264, 0.5198, 0.9252], ["C", "1a", 0.3264, 0.6145, 0.8367], ["C", "1a", 0.3404, 0.536, 0.0707], ["C", "1a", 0.3735, 0.9003, 0.5495], ["C", "1a", 0.4656, 0.7245, 0.8936], ["C", "1a", 0.4779, 0.6474, 0.1277], ["C", "1a", 0.5432, 0.7417, 0.039], ["C", "1a", 0.6044, 0.5471, 0.5749], ["C", "1a", 0.6455, 0.2752, 0.4837], ["C", "1a", 0.673, 0.9667, 0.236], ["C", "1a", 0.6875, 0.8689, 0.0966], ["C", "1a", 0.7248, 0.4441, 0.5219], ["C", "1a", 0.8461, 0.4413, 0.3063], ["C", "1a", 0.8505, 0.5257, 0.1748], ["C", "1a", 0.876, 0.7296, 0.9592], ["C", "1a", 0.8895, 0.465, 0.6303], ["C", "1a", 0.8944, 0.7013, 0.225], ["C", "1a", 0.912, 0.8654, 0.8801], ["H", "1a", 0.0928, 0.1592, 0.4541], ["H", "1a", 0.1454, 0.6525, 0.3157], ["H", "1a", 0.1552, 0.1046, 0.6283], ["H", "1a", 0.157, 0.4322, 0.8817], ["H", "1a", 0.2161, 0.8105, 0.134], ["H", "1a", 0.2673, 0.6031, 0.7233], ["H", "1a", 0.3036, 0.2024, 0.5495], ["H", "1a", 0.2907, 0.4618, 0.1391], ["H", "1a", 0.3491, 0.8957, 0.6571], ["H", "1a", 0.3885, 0.7837, 0.4997], ["H", "1a", 0.4889, 0.978, 0.5605], ["H", "1a", 0.5133, 0.8007, 0.8256], ["H", "1a", 0.4877, 0.5328, 0.4947], ["H", "1a", 0.5341, 0.66, 0.2418], ["H", "1a", 0.5421, 0.2598, 0.3902], ["H", "1a", 0.55, 0.0057, 0.2172], ["H", "1a", 0.5768, 0.5124, 0.6744], ["H", "1a", 0.5981, 0.2439, 0.5766], ["H", "1a", 0.6574, 0.6702, 0.5958], ["H", "1a", 0.6809, 0.9029, 0.3276], ["H", "1a", 0.689, 0.9471, 0.0161], ["H", "1a", 0.7358, 0.1974, 0.4621], ["H", "1a", 0.7233, 0.5006, 0.1087], ["H", "1a", 0.7642, 0.0708, 0.265], ["H", "1a", 0.7644, 0.6484, 0.9094], ["H", "1a", 0.799, 0.9018, 0.8201], ["H", "1a", 0.8189, 0.7351, 0.3022], ["H", "1a", 0.8654, 0.4296, 0.7308], ["H", "1a", 0.9011, 0.3769, 0.0291], ["H", "1a", 0.9321, 0.1009, 0.9952], ["H", "1a", 0.945, 0.5873, 0.6516], ["H", "1a", 0.977, 0.3924, 0.5918], ["H", "1a", 0.9811, 0.6632, 0.9771], ["H", "1a", 0.9766, 0.0291, 0.2242], ["H", "1a", 0.9891, 0.8327, 0.8032], ["O", "1a", 0.0818, 0.8517, 0.4314], ["O", "1a", 0.2673, 0.972, 0.3175], ["O", "1a", 0.7525, 0.5075, 0.3896], ["O", "1a", 0.9163, 0.3279, 0.3246], ["O", "1a", 0.9645, 0.4661, 0.0981], ["N", "1a", 0.8586, 0.805, 0.1073], ["I", "1a", 0.246, 0.092, 0.9732], ["I", "1a", 0.6296, 0.2253, 0.8856]], "relaxed_in": "r²SCAN+rVV10", "starting_structure": "a measured one from the Crystallography Open Database"}, "values": {"sites": {"C1": {"Vzz_1e21_V_per_m2": 2.46, "asymmetry": 0.91}, "C2": {"Vzz_1e21_V_per_m2": 4.1, "asymmetry": 0.18}, "C3": {"Vzz_1e21_V_per_m2": 3.35, "asymmetry": 0.32}, "C4": {"Vzz_1e21_V_per_m2": 3.14, "asymmetry": 0.58}, "C5": {"Vzz_1e21_V_per_m2": 0.87, "asymmetry": 0.27}, "C6": {"Vzz_1e21_V_per_m2": 4.1, "asymmetry": 0.99}, "C7": {"Vzz_1e21_V_per_m2": 3.26, "asymmetry": 0.08}, "C8": {"Vzz_1e21_V_per_m2": 2.94, "asymmetry": 0.19}, "C9": {"Vzz_1e21_V_per_m2": 3.21, "asymmetry": 0.01}, "C10": {"Vzz_1e21_V_per_m2": 0.56, "asymmetry": 0.28}, "C11": {"Vzz_1e21_V_per_m2": 2.92, "asymmetry": 0.21}, "C12": {"Vzz_1e21_V_per_m2": 2.79, "asymmetry": 0.2}, "C13": {"Vzz_1e21_V_per_m2": 2.12, "asymmetry": 0.74}, "C14": {"Vzz_1e21_V_per_m2": 0.61, "asymmetry": 0.75}, "C15": {"Vzz_1e21_V_per_m2": 1.0, "asymmetry": 0.43}, "C16": {"Vzz_1e21_V_per_m2": 1.18, "asymmetry": 0.47}, "C17": {"Vzz_1e21_V_per_m2": 4.34, "asymmetry": 0.27}, "C18": {"Vzz_1e21_V_per_m2": 5.26, "asymmetry": 0.04}, "C19": {"Vzz_1e21_V_per_m2": 3.45, "asymmetry": 0.99}, "C20": {"Vzz_1e21_V_per_m2": 2.71, "asymmetry": 0.77}, "C21": {"Vzz_1e21_V_per_m2": 4.27, "asymmetry": 0.2}, "C22": {"Vzz_1e21_V_per_m2": 0.82, "asymmetry": 0.39}, "C23": {"Vzz_1e21_V_per_m2": 3.87, "asymmetry": 0.31}, "C24": {"Vzz_1e21_V_per_m2": 1.18, "asymmetry": 0.96}, "H1": {"Vzz_1e21_V_per_m2": 2.77, "asymmetry": 0.05, "isotope": "2H", "quadrupole_coupling_size_MHz": 0.192, "highest_NQR_line_MHz": 0.146}, "H2": {"Vzz_1e21_V_per_m2": 2.62, "asymmetry": 0.04, "isotope": "2H", "quadrupole_coupling_size_MHz": 0.181, "highest_NQR_line_MHz": 0.137}, "H3": {"Vzz_1e21_V_per_m2": 2.78, "asymmetry": 0.04, "isotope": "2H", "quadrupole_coupling_size_MHz": 0.192, "highest_NQR_line_MHz": 0.146}, "H4": {"Vzz_1e21_V_per_m2": 2.89, "asymmetry": 0.05, "isotope": "2H", "quadrupole_coupling_size_MHz": 0.2, "highest_NQR_line_MHz": 0.153}, "H5": {"Vzz_1e21_V_per_m2": 2.63, "asymmetry": 0.06, "isotope": "2H", "quadrupole_coupling_size_MHz": 0.182, "highest_NQR_line_MHz": 0.139}, "H6": {"Vzz_1e21_V_per_m2": 2.89, "asymmetry": 0.06, "isotope": "2H", "quadrupole_coupling_size_MHz": 0.2, "highest_NQR_line_MHz": 0.153}, "H7": {"Vzz_1e21_V_per_m2": 2.82, "asymmetry": 0.04, "isotope": "2H", "quadrupole_coupling_size_MHz": 0.195, "highest_NQR_line_MHz": 0.148}, "H8": {"Vzz_1e21_V_per_m2": 2.87, "asymmetry": 0.06, "isotope": "2H", "quadrupole_coupling_size_MHz": 0.198, "highest_NQR_line_MHz": 0.152}, "H9": {"Vzz_1e21_V_per_m2": 2.79, "asymmetry": 0.04, "isotope": "2H", "quadrupole_coupling_size_MHz": 0.193, "highest_NQR_line_MHz": 0.147}, "H10": {"Vzz_1e21_V_per_m2": 2.84, "asymmetry": 0.04, "isotope": "2H", "quadrupole_coupling_size_MHz": 0.196, "highest_NQR_line_MHz": 0.149}, "H11": {"Vzz_1e21_V_per_m2": 2.81, "asymmetry": 0.04, "isotope": "2H", "quadrupole_coupling_size_MHz": 0.194, "highest_NQR_line_MHz": 0.147}, "H12": {"Vzz_1e21_V_per_m2": 2.85, "asymmetry": 0.08, "isotope": "2H", "quadrupole_coupling_size_MHz": 0.197, "highest_NQR_line_MHz": 0.151}, "H13": {"Vzz_1e21_V_per_m2": 2.8, "asymmetry": 0.03, "isotope": "2H", "quadrupole_coupling_size_MHz": 0.194, "highest_NQR_line_MHz": 0.147}, "H14": {"Vzz_1e21_V_per_m2": 2.86, "asymmetry": 0.08, "isotope": "2H", "quadrupole_coupling_size_MHz": 0.198, "highest_NQR_line_MHz": 0.152}, "H15": {"Vzz_1e21_V_per_m2": 2.77, "asymmetry": 0.03, "isotope": "2H", "quadrupole_coupling_size_MHz": 0.191, "highest_NQR_line_MHz": 0.145}, "H16": {"Vzz_1e21_V_per_m2": 2.73, "asymmetry": 0.04, "isotope": "2H", "quadrupole_coupling_size_MHz": 0.188, "highest_NQR_line_MHz": 0.143}, "H17": {"Vzz_1e21_V_per_m2": 2.73, "asymmetry": 0.02, "isotope": "2H", "quadrupole_coupling_size_MHz": 0.188, "highest_NQR_line_MHz": 0.142}, "H18": {"Vzz_1e21_V_per_m2": 2.7, "asymmetry": 0.04, "isotope": "2H", "quadrupole_coupling_size_MHz": 0.187, "highest_NQR_line_MHz": 0.142}, "H19": {"Vzz_1e21_V_per_m2": 2.8, "asymmetry": 0.03, "isotope": "2H", "quadrupole_coupling_size_MHz": 0.193, "highest_NQR_line_MHz": 0.146}, "H20": {"Vzz_1e21_V_per_m2": 2.82, "asymmetry": 0.05, "isotope": "2H", "quadrupole_coupling_size_MHz": 0.195, "highest_NQR_line_MHz": 0.149}, "H21": {"Vzz_1e21_V_per_m2": 2.48, "asymmetry": 0.06, "isotope": "2H", "quadrupole_coupling_size_MHz": 0.171, "highest_NQR_line_MHz": 0.131}, "H22": {"Vzz_1e21_V_per_m2": 2.87, "asymmetry": 0.04, "isotope": "2H", "quadrupole_coupling_size_MHz": 0.199, "highest_NQR_line_MHz": 0.151}, "H23": {"Vzz_1e21_V_per_m2": 2.46, "asymmetry": 0.05, "isotope": "2H", "quadrupole_coupling_size_MHz": 0.17, "highest_NQR_line_MHz": 0.129}, "H24": {"Vzz_1e21_V_per_m2": 2.76, "asymmetry": 0.05, "isotope": "2H", "quadrupole_coupling_size_MHz": 0.191, "highest_NQR_line_MHz": 0.146}, "H25": {"Vzz_1e21_V_per_m2": 2.69, "asymmetry": 0.07, "isotope": "2H", "quadrupole_coupling_size_MHz": 0.186, "highest_NQR_line_MHz": 0.142}, "H26": {"Vzz_1e21_V_per_m2": 2.68, "asymmetry": 0.01, "isotope": "2H", "quadrupole_coupling_size_MHz": 0.185, "highest_NQR_line_MHz": 0.14}, "H27": {"Vzz_1e21_V_per_m2": 2.7, "asymmetry": 0.06, "isotope": "2H", "quadrupole_coupling_size_MHz": 0.187, "highest_NQR_line_MHz": 0.143}, "H28": {"Vzz_1e21_V_per_m2": 2.72, "asymmetry": 0.03, "isotope": "2H", "quadrupole_coupling_size_MHz": 0.188, "highest_NQR_line_MHz": 0.143}, "H29": {"Vzz_1e21_V_per_m2": 3.59, "asymmetry": 0.17, "isotope": "2H", "quadrupole_coupling_size_MHz": 0.248, "highest_NQR_line_MHz": 0.196}, "H30": {"Vzz_1e21_V_per_m2": 2.65, "asymmetry": 0.01, "isotope": "2H", "quadrupole_coupling_size_MHz": 0.183, "highest_NQR_line_MHz": 0.138}, "H31": {"Vzz_1e21_V_per_m2": 2.81, "asymmetry": 0.03, "isotope": "2H", "quadrupole_coupling_size_MHz": 0.194, "highest_NQR_line_MHz": 0.147}, "H32": {"Vzz_1e21_V_per_m2": 2.8, "asymmetry": 0.03, "isotope": "2H", "quadrupole_coupling_size_MHz": 0.194, "highest_NQR_line_MHz": 0.146}, "H33": {"Vzz_1e21_V_per_m2": 2.64, "asymmetry": 0.09, "isotope": "2H", "quadrupole_coupling_size_MHz": 0.182, "highest_NQR_line_MHz": 0.141}, "H34": {"Vzz_1e21_V_per_m2": 2.68, "asymmetry": 0.04, "isotope": "2H", "quadrupole_coupling_size_MHz": 0.185, "highest_NQR_line_MHz": 0.141}, "H35": {"Vzz_1e21_V_per_m2": 2.77, "asymmetry": 0.02, "isotope": "2H", "quadrupole_coupling_size_MHz": 0.192, "highest_NQR_line_MHz": 0.145}, "O1": {"Vzz_1e21_V_per_m2": -18.9, "asymmetry": 0.88, "isotope": "17O", "quadrupole_coupling_size_MHz": 11.7, "highest_NQR_line_MHz": 3.16}, "O2": {"Vzz_1e21_V_per_m2": -19.1, "asymmetry": 0.95, "isotope": "17O", "quadrupole_coupling_size_MHz": 11.8, "highest_NQR_line_MHz": 3.16}, "O3": {"Vzz_1e21_V_per_m2": 15.0, "asymmetry": 0.28, "isotope": "17O", "quadrupole_coupling_size_MHz": 9.29, "highest_NQR_line_MHz": 2.75}, "O4": {"Vzz_1e21_V_per_m2": -15.3, "asymmetry": 0.05, "isotope": "17O", "quadrupole_coupling_size_MHz": 9.47, "highest_NQR_line_MHz": 2.84}, "O5": {"Vzz_1e21_V_per_m2": -17.5, "asymmetry": 0.91, "isotope": "17O", "quadrupole_coupling_size_MHz": 10.8, "highest_NQR_line_MHz": 2.91}, "N": {"Vzz_1e21_V_per_m2": 0.66, "asymmetry": 0.17, "isotope": "14N", "quadrupole_coupling_size_MHz": 0.328, "highest_NQR_line_MHz": 0.26}, "I1": {"Vzz_1e21_V_per_m2": 115, "asymmetry": 0.02, "Vzz_axis": "towards a neighbouring C", "isotope": "127I", "quadrupole_coupling_size_MHz": 1913, "highest_NQR_line_MHz": 574}, "I2": {"Vzz_1e21_V_per_m2": 10.7, "asymmetry": 0.24, "Vzz_axis": "at 29° to the line to its nearest atom, an H", "isotope": "127I", "quadrupole_coupling_size_MHz": 179, "highest_NQR_line_MHz": 53.0}}}, "ground_state": {"method": "r²SCAN+rVV10", "program": "dft", "energy_above_hull_meV_per_atom": 167, "magnetic_order": "none"}, "notes_on_the_results": {"notes": ["By Löwdin's projections, I1's p orbital along the axis of Vzz holds 1.09 electrons, and the two across it 1.96 each on average; I2's p orbital along the axis of Vzz holds 1.83 electrons, and the two across it 1.92 each on average. These counts move charge from anions to cations, so they compare only between sites with like neighbours, and to about 0.03 electron. In our tests such counts followed large changes of a gradient, but not always those of about 10%.", "Where the asymmetry is near 1, Vzz's sign and axis say little."]}, "run_times": {"this_property": ["r²SCAN+rVV10 single point with electric field gradients (67 atoms, 72 k-points): 41 s on 16 vCPUs (AMD EPYC).", "r²SCAN+rVV10 single point (67 atoms, 72 k-points): 66 s on 16 vCPUs (AMD EPYC).", "Together these used 29 vCPU-minutes."]}}